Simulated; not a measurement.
{"formula": "TiMnPt2Ga2", "space_group": "P-3m1", "property": "electric field gradients and quadrupole couplings", "method": {"name": "r²SCAN", "program": "dft", "known_error": "These runs use the DFT code's usual PAW data, as the ground state did."}, "notes": ["The gradients are for atoms at rest. Vzz is the tensor's principal value of largest size. A coupling is the size of eQVzz/h, for the isotope's tabulated quadrupole moment Q (Stone, IAEA, INDC(NDS)-0833, 2021).", "Spin–orbit coupling is left out, which can move the gradients at and beside Pt. In our tests it moved some heavy elements' by next to nothing, and Bi's in Bi₂Se₃ by over half.", "We haven't compared a gradient at Pt with measurement, so the known error doesn't cover it.", "The gradients are those of the magnetic state, whose order, uneven filling of the orbitals or slight distortion can give a site a gradient or an asymmetry that the structure's symmetry forbids. Where it makes a site's atoms differ, the largest is given. An NQR line leaves out the hyperfine field of that order, which would split it.", "The remaining notes are on the crystal's structure and ground state.", "r²SCAN can give a metal moments that are too large, or that the real one lacks, and can choose the wrong order."], "caution": "Some of these results are doubtful; see the notes after them.", "structure": {"cell": {"a": 4.36, "c": 5.502}, "sites": [["Ti", "1a", 0, 0, 0], ["Mn", "1b", 0, 0, 0.5], ["Pt", "2d", "1/3", "2/3", 0.2542], ["Ga", "2d", "1/3", "2/3", 0.7467]], "relaxed_in": "r²SCAN", "starting_structure": "a calculated one from the Open Quantum Materials Database"}, "values": {"sites": {"Ti": {"Vzz_1e21_V_per_m2": -5.34, "asymmetry": 0.0, "isotope": "49Ti", "quadrupole_coupling_size_MHz": 31.9, "highest_NQR_line_MHz": 6.84}, "Mn": {"Vzz_1e21_V_per_m2": -2.73, "asymmetry": 0.0, "isotope": "55Mn", "quadrupole_coupling_size_MHz": 21.8, "highest_NQR_line_MHz": 6.54}, "Pt": {"Vzz_1e21_V_per_m2": 21.6, "asymmetry": 0.0, "Vzz_axis": "along c (towards a neighbouring Ga)"}, "Ga": {"Vzz_1e21_V_per_m2": 8.94, "asymmetry": 0.0, "isotope": "69Ga", "quadrupole_coupling_size_MHz": 37.0, "highest_NQR_line_MHz": 18.5}}}, "ground_state": {"method": "r²SCAN", "program": "dft", "energy_above_hull_meV_per_atom": 18, "magnetic_order": "ferrimagnetic"}, "notes_on_the_results": {"notes": ["By Löwdin's projections in the DFT code, Pt's d orbitals hold 9.00 electrons, and dxy + dx²−y² − (dxz + dyz)/2 − dz² is −0.05, with z along the axis of Vzz. These counts move charge from anions to cations, so they compare only between sites with like neighbours, and to about 0.03 electron. A positive imbalance makes Vzz more positive, but uneven p orbitals, which aren't counted, often outweigh it.", "The gradient at Pt is what is left of large parts that cancel.", "At Ti, Mn and Ga, a coarser mesh of k-points may change the gradient by up to a quarter, or by 0.04 × 10²¹ V/m² where it is small."]}, "run_times": {"this_property": ["r²SCAN single point with electric field gradients (6 atoms, 4,500 k-points, spin-polarised): 87 s on 16 vCPUs (Intel Xeon).", "r²SCAN single point with electric field gradients on a coarser k-mesh as a check (6 atoms, 2,304 k-points, spin-polarised): 71 s on 4 vCPUs (Intel Xeon).", "r²SCAN single point (6 atoms, 972 k-points, spin-polarised): 55 s on 4 vCPUs (AMD EPYC).", "Together these used 32 vCPU-minutes."]}}